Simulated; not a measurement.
{"material": "P4/mmm MnPt(110) on P6/mmm TaB₂(0001)", "family": "joints between two conductors", "design": {"substrate": "TaB2", "film": "MnPt", "fit": 1}, "method": "One abrupt interface between two stoichiometric slabs in vacuum, at 0 K, with the film strained to the substrate. Indices are on the axes of each space group's standard setting. Each crystal was relaxed beforehand in r²SCAN+rVV10 in VASP. The learned potential PET-MAD ranked its faces and endings, and with D3 chose the arrangement, and but for magnetic metals and some other magnets set the film's thinning and inner displacements and each slab's far face, which DFT holds as they are. r²SCAN+rVV10 in our DFT code (PAW, 480 eV, dipole correction) relaxed up to 6 Å on each side of the interface, and the same atoms of each slab alone, for up to three pairs of endings. The values are those of the pair with the highest work of separation less the cost of its two cuts, which is the potential's less what the bare slabs gain in DFT.", "check_against_measurements": {"summary": "The works were compared with published values for 30 pairs. The 6 pairs of solid elements, whose values rest on estimated surface energies, were 0.27 J/m² off (root mean square), but the 24 of a metal on a carbide, nitride or boride, mostly measured as liquid drops and then raised by 28% (the median by which the solid metals' calculated surface energies exceed their liquids' measured surface tensions), were 1.3 J/m² too high on average, and their differences hardly beat predicting none (1.15 against 1.26 J/m²). The work functions of 41 faces, nearly all of elements, were 0.31 eV off, and 0.11 eV too low on average. Works between other compounds, and the distance, are unchecked. About a fifth of the library was added after this comparison: most of its magnets, ordered alloys and semimetals, every crystal of over 24 atoms, and those with Pr, Nd or a noble gas.", "properties": {"work of separation": {"bar": "missed, with an error in a change of 1.18 J/m², against a bar of 0.45 and 1.44 for predicting no change", "least_change_taken_as_resolved": "1.45 J/m²"}, "contact potential": {"bar": "missed, with an error in a change of 0.41 eV, against a bar of 0.30 and 0.82 for predicting no change", "least_change_taken_as_resolved": "0.45 eV"}}}, "warnings": ["r²SCAN often makes a magnetic metal's moments too large, as it may MnPt's.", "Nothing tests how far the two crystals would react in time, or whether this interface could be grown. Other faces, endings or oxygen contents can give very different values."], "substrate": {"formula": "TaB2", "space_group": "P6/mmm", "lattice_lengths_A": [3.082, 3.082, 3.31], "face": "(0001)", "cells_in_the_ending": 1, "outer_planes_before_relaxing": "Ta, B₂ at 1.7 Å", "on_the_relaxed_bare_face": "each element's outermost atom lies at a depth of 0.0 Å for Ta and 1.5 Å for B", "bare_work_function_eV": 4.91}, "film": {"formula": "MnPt", "space_group": "P4/mmm", "lattice_lengths_A": [2.826, 2.826, 3.649], "face": "(110)", "cells_in_the_ending": 1, "outer_planes_before_relaxing": "MnPt, MnPt at 2.0 Å", "on_the_relaxed_bare_face": "each element's outermost atom lies at a depth of 0.0 Å for Mn and 0.2 Å for Pt", "note": "The lattice lengths are the unstrained crystal's, and the bare levels the strained film's.", "bare_work_function_eV": 4.57}, "fit": "4 cells of MnPt(110) on 7 of TaB₂(0001), with [1-12] along [5-4-10], in 57.6 Å² and 132 atoms; the film is strained by +2.0% and −3.2% in the plane and +0.7% along its normal", "values": {"work_of_separation_J_per_m2": 5.01, "shortest_distance_across_A": 2.66, "contact_potential_eV": -0.35}, "standard_errors": {}, "definitions": {"work_of_separation_J_per_m2": "The energy to part the interface into two relaxed slabs, with the film still strained.", "shortest_distance_across_A": "The shortest distance between an atom of the substrate and one of the film.", "contact_potential_eV": "The film's work function less the substrate's, on the bare faces that join."}, "search": ["the learned potential PET-MAD, with D3's dispersion, relaxed 32 placings of 2 pairs of endings, and has a work of separation of 5.87 J/m² for this one", "TaB₂ ends, before relaxing and in one cell of its face, in Ta, B₂ at 1.7 Å", "MnPt ends, before relaxing and in one cell of its face, in MnPt, MnPt at 2.0 Å", "MnPt's (110) is (100) on the fcc-like axes that are often used for it", "the potential has no spin, and was given V in place of Mn", "in the search, magnetic MnPt kept its bulk's structure throughout"], "other_endings": [], "bonding": "shortest distance across 2.66 Å (Pt–Ta, the film's atom first); contacts within 1.17 times their covalent radii and 0.7 Å of both atoms' shortest: Pt–Ta 17.4 per nm² at 2.66–2.99 Å, Mn–Ta 20.8 per nm² at 2.72–3.27 Å", "magnetism": ["bulk MnPt is antiferromagnetic, with 4.0 µB on Mn, which came lowest from 6 collinear starts in VASP's r²SCAN before it was relaxed, by 72 meV for each magnetic atom; longer and non-collinear orders weren't tried, and the real crystal's may differ", "in our DFT code's spheres, which differ from VASP's, its magnetic atoms nearest the interface have 3.8 to 3.9 µB on Mn, against 4.2 µB on Mn at the bare face; inside the slab they have 4.0 µB on Mn", "MnPt's cells are counted as magnetic ones, and its slab's moments needn't cancel", "with spins started as in the bulk, the joined cell has −1.8 µB, and its parts −0.1"], "moments_of_the_structures_atoms_bohr_magnetons": [0.0, 0.0, 0.0, 0.0, 0.0, -0.0, -0.0, 0.0, 0.0, 0.0, -0.0, -0.05, 0.0, 0.0, 0.0, 0.0, 0.0, 0.0, 0.0, -0.0, 0.0, -0.0, 0.0, -0.08, 0.0, 0.0, 0.0, 0.0, 0.0, -0.0, -0.0, 0.0, 0.01, 0.0, -0.0, -0.07, 0.0, 0.0, 0.0, 0.0, 0.0, 0.0, 0.0, -0.0, 0.0, -0.0, 0.0, -0.05, 0.0, 0.0, 0.0, -0.0, -0.0, -0.0, -0.0, -0.0, 0.0, -0.0, -0.0, -0.05, 0.0, 0.0, 0.0, 0.0, 0.0, 0.0, -0.0, 0.0, 0.0, 0.0, -0.0, -0.05, 0.0, 0.0, 0.0, 0.0, 0.0, -0.0, 0.0, -0.0, 0.01, -0.0, 0.0, -0.07, -0.03, -4.21, 4.02, -0.02, 0.01, -4.02, 4.0, -0.01, 0.03, -3.98, 3.83, 0.08, -0.03, -4.21, 4.02, -0.02, 0.01, -4.02, 4.01, -0.0, 0.03, -3.98, 3.86, 0.06, -0.03, -4.21, 4.02, -0.02, 0.01, -4.02, 4.0, -0.0, 0.04, -3.96, 3.83, 0.06, -0.03, -4.21, 4.02, -0.02, 0.01, -4.02, 4.01, -0.0, 0.03, -3.96, 3.86, 0.09], "structure": {"cell_A": [[-1.541, 8.007, 0.0], [-6.164, -5.338, 0.0], [0.0, 0.0, 38.4]], "symbols": "B B Ta B B Ta B B Ta B B Ta B B Ta B B Ta B B Ta B B Ta B B Ta B B Ta B B Ta B B Ta B B Ta B B Ta B B Ta B B Ta B B Ta B B Ta B B Ta B B Ta B B Ta B B Ta B B Ta B B Ta B B Ta B B Ta B B Ta B B Ta Pt Mn Mn Pt Pt Mn Mn Pt Pt Mn Mn Pt Pt Mn Mn Pt Pt Mn Mn Pt Pt Mn Mn Pt Pt Mn Mn Pt Pt Mn Mn Pt Pt Mn Mn Pt Pt Mn Mn Pt Pt Mn Mn Pt Pt Mn Mn Pt", "substrate_atoms": 84, "positions_from_the_learned_potential_A": [[-4.62, -0.89, 7.35], [-3.08, -1.78, 7.35], [-4.62, -2.67, 8.98], [-4.62, -0.89, 10.61], [-3.08, -1.78, 10.61], [-4.62, -2.67, 12.26], [-4.62, -0.89, 13.91], [-3.08, -1.78, 13.91], [-4.63, -2.67, 15.57], [-4.63, -0.88, 17.2], [-3.08, -1.77, 17.2], [-4.61, -2.63, 18.78], [-6.16, 1.78, 7.35], [-4.62, 0.89, 7.35], [-6.16, -0.0, 8.98], [-6.16, 1.78, 10.61], [-4.62, 0.89, 10.61], [-6.16, 0.0, 12.26], [-6.16, 1.78, 13.91], [-4.62, 0.89, 13.91], [-6.16, 0.0, 15.56], [-6.17, 1.78, 17.2], [-4.63, 0.9, 17.21], [-6.16, 0.0, 18.82], [-3.08, 1.78, 7.35], [-1.54, 0.89, 7.35], [-3.08, -0.0, 8.98], [-3.08, 1.78, 10.61], [-1.54, 0.89, 10.61], [-3.08, 0.0, 12.26], [-3.08, 1.78, 13.91], [-1.54, 0.89, 13.91], [-3.09, -0.0, 15.56], [-3.08, 1.79, 17.19], [-1.53, 0.88, 17.18], [-3.07, 0.03, 18.74], [-4.62, 4.45, 7.35], [-3.08, 3.56, 7.35], [-4.62, 2.67, 8.98], [-4.62, 4.45, 10.61], [-3.08, 3.56, 10.61], [-4.62, 2.67, 12.26], [-4.62, 4.45, 13.91], [-3.08, 3.56, 13.91], [-4.63, 2.67, 15.56], [-4.63, 4.46, 17.18], [-3.08, 3.55, 17.19], [-4.65, 2.71, 18.76], [-6.16, -3.56, 7.35], [-6.16, 3.56, 7.35], [-1.54, 8.0, 8.98], [-6.16, -3.56, 10.61], [-6.16, 3.56, 10.61], [0.0, 0.0, 12.26], [-6.16, -3.56, 13.91], [-6.16, 3.56, 13.91], [-7.7, 2.66, 15.57], [-6.15, -3.56, 17.21], [-6.17, 3.56, 17.21], [-1.56, 7.98, 18.78], [-1.54, 4.45, 7.35], [-6.16, -1.78, 7.35], [-1.54, 2.67, 8.98], [-1.54, 4.45, 10.61], [-6.16, -1.78, 10.61], [-1.54, 2.67, 12.26], [-1.54, 4.45, 13.91], [-6.16, -1.78, 13.91], [-1.54, 2.67, 15.56], [-1.53, 4.44, 17.21], [-6.16, -1.78, 17.2], [-1.52, 2.63, 18.76], [-1.54, -0.89, 7.35], [-1.54, 6.23, 7.35], [-3.08, 5.34, 8.98], [-1.54, -0.89, 10.61], [-1.54, 6.23, 10.61], [-3.08, 5.34, 12.26], [-1.54, -0.89, 13.91], [-1.54, 6.23, 13.91], [-3.08, 5.34, 15.56], [-1.54, -0.89, 17.2], [-1.54, 6.22, 17.2], [-3.09, 5.31, 18.75], [-1.15, 2.0, 31.05], [-4.81, -2.34, 31.05], [-6.74, -1.67, 29.04], [-5.39, -4.01, 29.04], [-1.15, 2.0, 27.03], [-4.81, -2.34, 27.03], [-6.74, -1.67, 25.02], [-5.39, -4.01, 25.02], [-1.15, 2.0, 23.01], [-4.81, -2.34, 23.01], [-6.74, -1.67, 20.99], [-5.39, -4.01, 20.99], [-2.31, -1.34, 31.05], [-7.51, 2.33, 31.05], [-1.73, 0.33, 29.04], [-1.92, 6.0, 29.04], [-2.31, -1.34, 27.03], [-7.51, 2.33, 27.03], [-1.73, 0.33, 25.02], [-1.92, 6.0, 25.02], [-2.31, -1.34, 23.01], [-7.51, 2.33, 23.01], [-1.73, 0.33, 20.99], [-1.92, 6.0, 20.99], [-6.16, -0.0, 31.05], [-3.66, 1.0, 31.05], [-5.58, 1.67, 29.04], [-4.23, -0.67, 29.04], [-6.16, -0.0, 27.03], [-3.66, 1.0, 27.03], [-5.58, 1.67, 25.02], [-4.23, -0.67, 25.02], [-6.16, -0.0, 23.01], [-3.66, 1.0, 23.01], [-5.58, 1.67, 20.99], [-4.23, -0.67, 20.99], [-5.0, 3.33, 31.05], [-2.5, 4.33, 31.05], [-4.43, 5.0, 29.04], [-3.08, 2.67, 29.04], [-5.0, 3.33, 27.03], [-2.5, 4.33, 27.03], [-4.43, 5.0, 25.02], [-3.08, 2.67, 25.02], [-5.0, 3.33, 23.01], [-2.5, 4.33, 23.01], [-4.43, 5.0, 20.99], [-3.08, 2.67, 20.99]], "relaxed_positions_A": [[-4.62, -0.89, 7.35], [-3.08, -1.78, 7.35], [-4.62, -2.67, 8.98], [-4.62, -0.89, 10.61], [-3.08, -1.78, 10.61], [-4.62, -2.67, 12.26], [-4.62, -0.89, 13.91], [-3.08, -1.78, 13.91], [-4.63, -2.67, 15.55], [-4.62, -0.88, 17.22], [-3.08, -1.78, 17.22], [-4.62, -2.63, 18.8], [-6.16, 1.78, 7.35], [-4.62, 0.89, 7.35], [-6.16, -0.0, 8.98], [-6.16, 1.78, 10.61], [-4.62, 0.89, 10.61], [-6.16, 0.0, 12.26], [-6.16, 1.78, 13.91], [-4.62, 0.89, 13.91], [-6.16, 0.0, 15.56], [-6.17, 1.78, 17.23], [-4.63, 0.9, 17.24], [-6.16, -0.0, 18.81], [-3.08, 1.78, 7.35], [-1.54, 0.89, 7.35], [-3.08, -0.0, 8.98], [-3.08, 1.78, 10.61], [-1.54, 0.89, 10.61], [-3.08, 0.0, 12.26], [-3.08, 1.78, 13.91], [-1.54, 0.89, 13.91], [-3.08, 0.0, 15.56], [-3.08, 1.79, 17.22], [-1.53, 0.88, 17.21], [-3.1, 0.02, 18.75], [-4.62, 4.45, 7.35], [-3.08, 3.56, 7.35], [-4.62, 2.67, 8.98], [-4.62, 4.45, 10.61], [-3.08, 3.56, 10.61], [-4.62, 2.67, 12.26], [-4.62, 4.45, 13.91], [-3.08, 3.56, 13.91], [-4.63, 2.67, 15.56], [-4.63, 4.46, 17.21], [-3.08, 3.55, 17.22], [-4.63, 2.72, 18.77], [-6.16, -3.56, 7.35], [-6.16, 3.56, 7.35], [-1.54, 8.0, 8.98], [-6.16, -3.56, 10.61], [-6.16, 3.56, 10.61], [0.0, 0.0, 12.26], [-6.16, -3.56, 13.91], [-6.16, 3.56, 13.91], [-7.7, 2.67, 15.55], [-6.15, -3.56, 17.23], [-6.17, 3.56, 17.23], [-1.54, 7.97, 18.8], [-1.54, 4.45, 7.35], [-6.16, -1.78, 7.35], [-1.54, 2.67, 8.98], [-1.54, 4.45, 10.61], [-6.16, -1.78, 10.61], [-1.54, 2.67, 12.26], [-1.54, 4.45, 13.91], [-6.16, -1.78, 13.91], [-1.53, 2.67, 15.56], [-1.53, 4.43, 17.24], [-6.16, -1.78, 17.23], [-1.53, 2.61, 18.77], [-1.54, -0.89, 7.35], [-1.54, 6.23, 7.35], [-3.08, 5.34, 8.98], [-1.54, -0.89, 10.61], [-1.54, 6.23, 10.61], [-3.08, 5.34, 12.26], [-1.54, -0.89, 13.91], [-1.54, 6.23, 13.91], [-3.08, 5.34, 15.56], [-1.54, -0.89, 17.22], [-1.54, 6.22, 17.22], [-3.07, 5.32, 18.75], [-1.15, 2.0, 31.12], [-4.81, -2.34, 31.12], [-6.74, -1.67, 29.11], [-5.39, -4.01, 29.11], [-1.15, 2.0, 27.1], [-4.81, -2.34, 27.1], [-6.74, -1.67, 25.09], [-5.39, -4.01, 25.09], [-1.14, 1.99, 23.08], [-4.82, -2.34, 23.06], [-6.74, -1.64, 21.08], [-5.39, -4.01, 21.0], [-2.31, -1.34, 31.12], [-7.51, 2.33, 31.12], [-1.73, 0.33, 29.11], [-1.92, 6.0, 29.11], [-2.31, -1.34, 27.1], [-7.51, 2.33, 27.1], [-1.73, 0.33, 25.08], [-1.93, 6.0, 25.08], [-2.31, -1.34, 23.04], [-7.51, 2.33, 23.06], [-1.72, 0.35, 21.07], [-1.89, 6.03, 21.02], [-6.16, -0.0, 31.12], [-3.66, 1.0, 31.12], [-5.58, 1.67, 29.11], [-4.24, -0.67, 29.11], [-6.16, -0.0, 27.1], [-3.66, 1.0, 27.1], [-5.58, 1.67, 25.09], [-4.23, -0.67, 25.08], [-6.16, -0.0, 23.12], [-3.66, 1.0, 23.02], [-5.59, 1.64, 21.08], [-4.27, -0.7, 21.02], [-5.01, 3.33, 31.12], [-2.5, 4.33, 31.12], [-4.43, 5.0, 29.11], [-3.08, 2.67, 29.11], [-5.01, 3.33, 27.1], [-2.5, 4.33, 27.1], [-4.43, 5.01, 25.08], [-3.08, 2.67, 25.07], [-5.02, 3.34, 23.08], [-2.5, 4.33, 23.02], [-4.44, 4.98, 21.07], [-3.08, 2.67, 21.01]], "largest_force_eV_per_A": 0.053}, "run_times": ["structure search with the learned potential PET-MAD and D3 (132 atoms): 150 s on 16 vCPUs (Intel Xeon).", "r²SCAN+rVV10 relaxation of a slab in our DFT code, 3 runs (48 to 132 atoms): 62 to 548 s each on 16 vCPUs (Intel Xeon).", "r²SCAN+rVV10 single point of a slab in our DFT code (132 atoms): 397 s on 60 vCPUs (AMD EPYC).", "r²SCAN+rVV10 single point of a slab in our DFT code, 2 runs (48 to 84 atoms): 107 to 547 s each on 16 vCPUs (Intel Xeon)."]}